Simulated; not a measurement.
{"formula": "Ca3RhCu", "space_group": "Pmmn", "property": "relaxed structure and formation energy", "method": {"name": "r²SCAN", "program": "dft", "known_error": "On alloys and other crystals with few anions or none in our tests, it missed measured formation enthalpies by 0.05 eV per atom and volumes by 1.5% on average. Its competing phases and elements may have used any of our builds. Put on one zero, their energies agreed within 0.13 meV per atom in nine of ten, but about one magnetic run in fifty ended in another state."}, "notes": ["A learned potential took the relaxation's first steps, and DFT finished it. No distortion of lower symmetry was looked for, except any that an order of spins or orbitals brings, so the crystal may be unstable against one.", "The hull is built from a list of measured and predicted phases of these elements, in the same method. Most of those were relaxed by a learned potential and then loosely by DFT, which in a few left the potential's cell as it was.", "In our tests the cohesive energies of 22 transition metals missed by 0.4 eV per atom on average, and a compound carries its elements' errors in proportion.", "The states at the Fermi level are averaged over about 0.1 eV.", "A label such as Ca1 counts that element's sites, in the structure's order.", "The formation energy is relative to fcc Ca, fcc Rh and fcc Cu.", "Our list of phases has no other structure of this formula, so none was compared."], "values": {"formation_energy_eV_per_atom": -0.224, "energy_above_hull_meV_per_atom": 48, "cohesive_energy_eV_per_atom": 3.34, "band_gap_eV": 0.0, "states_at_fermi_level_per_eV_per_atom": 0.43, "unenhanced_sommerfeld_coefficient_mJ_per_K2_per_mol_of_atoms": 1.01, "density_g_per_cm3": 3.78, "volume_Å3_per_atom": 25.21, "magnetic_order": "none", "dimensions_of_bonding": 3, "is_polar": false, "nearest_neighbours_Å": {"Rh–Cu": 2.45, "Ca–Rh": 2.89}, "neighbours": {"Ca1": "2 Rh at 2.89 Å, 2 Cu at 2.95 Å and 8 Ca (4 at 3.52, 2 at 3.56 and 2 at 3.83 Å)", "Ca2": "3 Rh (2 at 2.99 and 1 at 3.33 Å), 3 Cu (2 at 3.08 and 1 at 3.57 Å) and 7 Ca at 3.52 to 3.83 Å", "Rh": "1 Cu at 2.45 Å and 8 Ca (2 at 2.89, 4 at 2.99 and 2 at 3.33 Å)", "Cu": "1 Rh at 2.45 Å and 8 Ca (2 at 2.95, 4 at 3.08 and 2 at 3.57 Å)"}, "lowest_mixture_of_other_formulas": [{"formula": "Ca3Rh", "space_group": "Pnma", "share_of_atoms": 0.6, "formation_energy_eV_per_atom": -0.305, "structure_is_by_analogy": true}, {"formula": "Ca2RhCu3", "space_group": "R-3m", "share_of_atoms": 0.3, "formation_energy_eV_per_atom": -0.259, "structure_is_from": "Alexandria"}, {"formula": "CaCu", "space_group": "P2_1/m", "share_of_atoms": 0.1, "formation_energy_eV_per_atom": -0.108, "structure_is_from": "the Materials Project"}], "energy_above_that_mixture_meV_per_atom": 48}, "structure": {"origin_choice": 2, "cell": {"a": 4.247, "b": 9.18, "c": 6.466}, "sites": [["Ca", "2a", 0.25, 0.25, 0.2488], ["Ca", "4e", 0.25, 0.0554, 0.7258], ["Rh", "2b", 0.25, 0.75, 0.4482], ["Cu", "2b", 0.25, 0.75, 0.0688]], "relaxed_in": "r²SCAN", "before_relaxation": {"source": "a calculated one from the Alexandria database", "space_group": "Pmmn", "origin_choice": 2, "cell": {"a": 4.241, "b": 9.194, "c": 6.629}, "sites": [["Ca", "2a", 0.25, 0.25, 0.24], ["Ca", "4e", 0.25, 0.0561, 0.718], ["Rh", "2b", 0.25, 0.75, 0.4593], ["Cu", "2b", 0.25, 0.75, 0.0792]]}}, "notes_on_the_results": {"notes": ["No lower state came from starting with parallel or opposed spins."]}, "run_times": {"relaxation_and_ground_state": ["The learned potential PET-MAD, first guess at the structure, which DFT may not use (10 atoms): 14 s on 4 vCPUs (AMD EPYC).", "r²SCAN single point, 8 runs (10 atoms): from 12 s (120 k-points, light settings) to 53 s (120 k-points, spin-polarised, light settings) on 4 vCPUs (AMD EPYC), summing to 3.4 min.", "r²SCAN single point, 4 runs (20 atoms, spin-polarised, light settings): from 15 s to 23 s (both of those: 72 k-points) on 16 vCPUs (AMD EPYC), summing to 80 s.", "r²SCAN relaxation (10 atoms, 144 k-points, 6 steps): 15 s on 16 vCPUs (AMD EPYC).", "r²SCAN single point with band energies (10 atoms, 200 k-points, bands at 174 k-points): 17 s on 16 vCPUs (AMD EPYC).", "Together these used 44 vCPU-minutes."]}}